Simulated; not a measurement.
{"subject": "cubic BN with Zn on 1.56% of the B sites (1.3×10²¹ cm⁻³)", "series": ["Dopants on 1.56% of the B sites of cubic BN (1.3×10²¹ cm⁻³)", "Zn on B in cubic BN"], "host": {"name": "cubic BN", "space_group": "F-43m", "conventional_vectors_ang": {"a": [3.61, 0.0, 0.0], "b": [0.0, 3.61, 0.0], "c": [0.0, 0.0, 3.61]}, "about": "Its lattice was relaxed beforehand in our DFT code, with r²SCAN.", "conduction_edge_at": "X", "valence_edge_at": "Γ"}, "cell": {"about": "One neutral dopant in a periodic cell with the undoped lattice, so the dopants form an ordered array, all of them substitutional, with no pairs, clusters or compensating defects. It doesn't show whether so much can be dissolved, or how much of it would be active in a real sample. In particular, one neutral dopant can't form a negative DX centre by taking another's electron.", "formula": "B63N64Zn", "nearest_dopants_apart_ang": 10.2, "vectors_ang": [[0.0, 7.219, 7.219], [7.219, 0.0, 7.219], [7.219, 7.219, 0.0]]}, "structure": {"method": "r²SCAN in VASP 6.6.1 (our patched build), on a k-mesh of 3×3×3, through Γ, with our own optimiser. PBEsol first relaxed 6 starts with no symmetry in a cell of 64 atoms: the dopant on its site, with its neighbours moved out or in, with a bond broken in either of two ways, and shaken. r²SCAN then relaxed the lowest few there, each with the symmetry that it nearly had, and the best once more with no symmetry and a bond stretched. The lowest, and up to three others that might be lower at this concentration, were then relaxed in this cell. A form with less symmetry is taken only if it's lower by about 0.03 eV. In r²SCAN, a dopant whose valence differs from the replaced atom's began with a moment, and unless one is given lost it, or was lower without it. A hybrid's own relaxation, which wasn't run, might trap a carrier that this leaves free.", "site": "B site, beside 4 N", "point_group": "-43m", "keeps_the_site's_symmetry": true, "dopant's_move_ang": 0.0, "bonds_ang": ["N 1.808", "N 1.808", "N 1.808", "N 1.808"], "moment_bohr_magnetons": 0.98, "the_replaced_atom's_bonds_ang": ["N 1.563", "N 1.563", "N 1.563", "N 1.563"], "atoms_near_the_dopant_ang": ["Zn 0.000 0.000 0.000", "N 1.044 -1.044 -1.044", "N 1.044 1.044 1.044", "N -1.044 -1.044 1.044", "N -1.044 1.044 -1.044", "B 1.830 1.830 0.021", "B -1.830 -1.830 0.021", "B 1.830 0.021 1.830", "B -0.021 -1.830 1.830", "B -1.830 0.021 -1.830", "B -0.021 1.830 -1.830", "B 0.021 1.830 1.830", "B -1.830 -0.021 1.830", "B -1.830 1.830 -0.021", "B 0.021 -1.830 -1.830", "B 1.830 -0.021 -1.830", "B 1.830 -1.830 -0.021", "N 2.710 0.900 -0.900", "N -0.900 -2.710 -0.900", "N 2.710 -0.900 0.900", "N 0.900 -2.710 0.900", "N -0.900 -0.900 -2.710", "N 0.900 0.900 -2.710", "N 0.900 -0.900 2.710", "N 0.900 2.710 -0.900", "N -2.710 -0.900 -0.900", "N -0.900 0.900 2.710", "N -0.900 2.710 0.900", "N -2.710 0.900 0.900", "B 0.000 0.000 3.610", "B 0.000 3.610 0.000", "B -3.610 0.000 0.000", "B 3.610 0.000 0.000", "B 0.000 -3.610 0.000", "B 0.000 0.000 -3.610", "N 2.731 2.731 0.906", "N -2.731 -2.731 0.906", "N 2.731 0.906 2.731", "N -0.906 -2.731 2.731", "N -2.731 0.906 -2.731", "N -0.906 2.731 -2.731", "N 0.906 2.731 2.731", "N -2.731 -0.906 2.731", "N -2.731 2.731 -0.906", "N 0.906 -2.731 -2.731", "N 2.731 -0.906 -2.731", "N 2.731 -2.731 -0.906"]}, "lattice_strain": {"method": "r²SCAN in VASP 6.6.1 (our patched build): the doped cell's stress, less the undoped cell's and corrected for the plane waves' cutoff and the forces left on its atoms, over the host's stiffness. This is the strain that would free the cell, to first order, averaged over the dopant's orientations. It includes the free carriers' own effect. The bands below are at the undoped lattice, and the gap's further change is the undoped host's under this strain, in r²SCAN.", "known_error": "Against measured lattices, for 17 dopants in Si, Ge, diamond, GaAs, GaSb and two oxides, the median error in the strain over the dopants' density was 0.25 Å³, or 9%, with every sign right, which passed our check. In those oxides, Nb's in SrTiO₃ was 1% too large, and Sn's in In₂O₃ 37% too small. It has no layered host.", "mean_linear_strain_percent": 0.428, "linear_strain_over_the_dopants'_density_ang3": 3.22, "gap's_further_change_eV": -0.017}, "bands": {"method": "Each method is a self-consistent run in VASP 6.6.1 (our patched build) on the structure above, with a Gaussian smearing of 0.08 eV and no spin–orbit coupling. Our own script unfolds its orbitals by projecting them on the host's Bloch states. A doped cell's band edge is where most of the weight of the host's edge state has gone, so the dopant's own states may lie in the gap beyond it. Where the dopant splits degenerate states, an edge or valley is the mean of those that fold onto one k-point of the cell. Changes are from the same cell with no dopant, and an edge's own shift is against the mean potential at the cores of the host's atoms beyond the dopant's neighbours. A share on an atom is that of the weight within all the atoms' spheres. Carriers count as free where over half of their orbital (or 35%, if that gives a whole number of them) lies on the host's few states nearest the edge, or nearly all on its nearest dozen, and the edge itself holds some. Two filled orbitals that share one such state evenly count as one. The plane waves reach 430 eV, with the PAW files B_GW, N_GW and Zn_GW. Levels are from the doped cell's valence edge, and their ranges are over the k-points that were run. The dopant's own are the states with over a quarter of their weight on it, within the energies that were looked at. For these levels, an edge that isn't well defined is taken as the undoped cell's, aligned by the potential at the cores, or, in a cell with no free carriers or partly filled band, as its lowest empty level, if that is higher.", "known_error": "Which of a dopant's carriers are bound, and its own levels, weren't checked against measurements, and one dopant in a cell can't be a mixture of charge states. Mo on 6.25% of In₂O₃'s In sites has no free electrons here in HSE06, though measured Mo-doped films have 2 to 5×10²⁰ cm⁻³. In our tests on F in ZnO and Al in Si, a cutoff of 620 eV with finer grids moved the meta-GGAs' change of gap, Fermi level and mass by at most 1%. For Al in 54 atoms of Si, a finer k-mesh moved HSE06's by 3%, 1% and under 1%. The array's shape matters. For 147 dopants in two shapes of cell, scaled to one concentration, r²SCAN's change of gap differed by a median of 0.012 eV (28% of it), and for one in ten by over 0.04 eV, or more than its own size.", "HSE06, a screened hybrid": {"k_mesh": "2×2×2, through Γ", "spin": "It was started with a moment, and the array's moments are all parallel. An edge's level is the two spins' mean.", "outcome": "The dopant mixes so strongly with the host's valence band that its holes are neither clearly free nor clearly bound, so they are given no number, Fermi level or mass.", "moment_bohr_magnetons": {"in_the_dopant's_sphere": 0.11, "in_its_neighbours'": 0.4}, "undoped_gap_eV": 5.786, "conduction_edge": {"shift_eV": 0.056, "weight_kept_percent": 98, "on_the_dopant_percent": 2.1, "minority_spin_over_majority_eV": 0.005}, "valence_edge": {"note": "It isn't well defined, since the dopant spreads its weight over levels that lie well apart.", "split_in_the_minority_spin_between": [{"shift_eV": -0.259, "weight_percent": 61}, {"shift_eV": 0.614, "weight_percent": 36}]}, "impurity_bands_in_the_gap": [{"spin": "minority", "mean_eV": 0.49, "range_eV": [0.38, 0.61], "filled_percent": 56, "on_the_dopant_percent": 16, "on_its_neighbours_percent": 38, "can_hold_electrons": 2}], "energies_looked_at_eV": [-1.3, 9.3]}, "r²SCAN, a meta-GGA": {"k_mesh": "6×6×6, through Γ", "spin": "It was started with a moment, and the array's moments are all parallel. An edge's level is the two spins' mean.", "outcome": "The dopant mixes so strongly with the host's valence band that its holes are neither clearly free nor clearly bound, so they are given no number, Fermi level or mass.", "moment_bohr_magnetons": {"cell": 0.98, "in_the_dopant's_sphere": 0.12, "in_its_neighbours'": 0.37}, "undoped_gap_eV": 4.991, "conduction_edge": {"shift_eV": 0.057, "weight_kept_percent": 98, "on_the_dopant_percent": 2.2, "minority_spin_over_majority_eV": 0.006}, "valence_edge": {"note": "It isn't well defined, since the dopant spreads its weight over levels that lie well apart.", "split_in_the_minority_spin_between": [{"shift_eV": -0.265, "weight_percent": 56}, {"shift_eV": 0.441, "weight_percent": 41}]}, "impurity_bands_in_the_gap": [{"spin": "majority", "mean_eV": 0.11, "range_eV": [0.0, 0.24], "filled_percent": 100, "on_the_dopant_percent": 14, "on_its_neighbours_percent": 31, "can_hold_electrons": 1}, {"spin": "minority", "mean_eV": 0.31, "range_eV": [0.19, 0.44], "filled_percent": 52, "on_the_dopant_percent": 18, "on_its_neighbours_percent": 37, "can_hold_electrons": 2}], "energies_looked_at_eV": [-1.3, 8.5]}, "TASK, a meta-GGA made for band gaps": {"k_mesh": "6×6×6, through Γ", "spin": "It was started with a moment, and the array's moments are all parallel. An edge's level is the two spins' mean.", "outcome": "The dopant mixes so strongly with the host's valence band that its holes are neither clearly free nor clearly bound, so they are given no number, Fermi level or mass.", "moment_bohr_magnetons": {"cell": 0.98, "in_the_dopant's_sphere": 0.12, "in_its_neighbours'": 0.38}, "undoped_gap_eV": 5.445, "conduction_edge": {"shift_eV": 0.063, "weight_kept_percent": 98, "on_the_dopant_percent": 2.3, "minority_spin_over_majority_eV": 0.003}, "valence_edge": {"note": "It isn't well defined, since the dopant spreads its weight over levels that lie well apart.", "split_in_the_minority_spin_between": [{"shift_eV": -0.277, "weight_percent": 54}, {"shift_eV": 0.434, "weight_percent": 43}]}, "impurity_bands_in_the_gap": [{"spin": "majority", "mean_eV": 0.1, "range_eV": [-0.01, 0.24], "filled_percent": 99, "on_the_dopant_percent": 14, "on_its_neighbours_percent": 30, "can_hold_electrons": 1}, {"spin": "minority", "mean_eV": 0.29, "range_eV": [0.17, 0.43], "filled_percent": 52, "on_the_dopant_percent": 17, "on_its_neighbours_percent": 36, "can_hold_electrons": 2}], "energies_looked_at_eV": [-1.3, 9.0]}, "LAK, a meta-GGA made for gaps and bonding": {"k_mesh": "6×6×6, through Γ", "spin": "It was started with a moment, and the array's moments are all parallel. An edge's level is the two spins' mean.", "outcome": "The dopant mixes so strongly with the host's valence band that its holes are neither clearly free nor clearly bound, so they are given no number, Fermi level or mass.", "moment_bohr_magnetons": {"cell": 0.99, "in_the_dopant's_sphere": 0.14, "in_its_neighbours'": 0.4}, "undoped_gap_eV": 5.527, "conduction_edge": {"shift_eV": 0.05, "weight_kept_percent": 98, "on_the_dopant_percent": 2.1, "minority_spin_over_majority_eV": 0.002}, "valence_edge": {"note": "It isn't well defined, since the dopant spreads its weight over levels that lie well apart.", "split_in_the_majority_spin_between": [{"shift_eV": -0.349, "weight_percent": 40}, {"shift_eV": 0.266, "weight_percent": 56}]}, "impurity_bands_in_the_gap": [{"spin": "majority", "mean_eV": 0.1, "range_eV": [-0.02, 0.27], "filled_percent": 100, "on_the_dopant_percent": 16, "on_its_neighbours_percent": 33, "can_hold_electrons": 2}, {"spin": "minority", "mean_eV": 0.36, "range_eV": [0.26, 0.49], "filled_percent": 51, "on_the_dopant_percent": 19, "on_its_neighbours_percent": 38, "can_hold_electrons": 2}], "energies_looked_at_eV": [-1.3, 9.1]}}, "run_times": ["PBEsol relaxation of a doped cell in VASP, 6 runs (64 atoms): 114 to 234 s each on 8 vCPUs (AMD EPYC, Intel Xeon).", "r²SCAN relaxation of a doped cell in VASP (64 atoms): 430 s on 8 vCPUs (AMD EPYC).", "r²SCAN relaxation of a doped cell in VASP, 2 runs (64 to 128 atoms): 512 to 1,635 s each on 32 vCPUs (AMD EPYC).", "r²SCAN stress of the doped cell in VASP (128 atoms): 1,559 s on 32 vCPUs (AMD EPYC).", "r²SCAN stress of the undoped cell in VASP (128 atoms): 703 s on 32 vCPUs (AMD EPYC).", "r²SCAN bands of the doped cell in VASP (128 atoms): 1,693 s on 32 vCPUs (AMD EPYC).", "r²SCAN bands of the undoped cell in VASP (128 atoms): 524 s on 32 vCPUs (AMD EPYC).", "TASK bands of the doped cell in VASP (128 atoms): 1,953 s on 32 vCPUs (AMD EPYC).", "TASK bands of the undoped cell in VASP (128 atoms): 874 s on 32 vCPUs (AMD EPYC).", "LAK bands of the doped cell in VASP (128 atoms): 2,347 s on 32 vCPUs (AMD EPYC).", "LAK bands of the undoped cell in VASP (128 atoms): 734 s on 32 vCPUs (Intel Xeon).", "HSE06 bands of the doped cell in VASP (128 atoms): 10,305 s on 32 vCPUs (AMD EPYC).", "HSE06 bands of the undoped cell in VASP (128 atoms): 4,329 s on 32 vCPUs (AMD EPYC)."]}